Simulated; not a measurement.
{"formula": "MgF2", "space_group": "Pbcn", "property": "point defect", "of": {"defect": "S on F's site"}, "method": {"name": "HSE06 supercell at one k-point, with the atoms held where r²SCAN left them after a search in PBEsol, and corrected for its size", "program": "VASP 6.6.1, with our DFT code for the band gap and the permittivities, and pydefect 0.10.1 for the correction", "known_error": "Only two deep acceptors' levels were checked, which were 0.06 and 0.13 eV deeper than measured."}, "notes": ["Charges from +3 to −1 were calculated, in a supercell of 96 atoms whose images lie 10.7 Å apart. There, at one mean-value k-point, away from Γ, VASP relaxed 13 defect structures with PBEsol, and then, with r²SCAN, the best at each charge that the defect held. A relaxation stops, often at its first step in the second functional, once it is predicted to gain under 4 meV more in the first or 8 meV in the second, and that gain is counted. One that runs out of steps may have up to 50 meV left. The size correction (after Kumagai and Oba) uses a static permittivity of 5.3 to 5.5 by axis.", "The remaining notes are on the crystal's structure and ground state.", "The gap of a halide in r²SCAN is typically 25 to 35% too narrow, by our tests."], "caution": "Some of these results are doubtful; see the notes after them.", "structure": {"cell": {"a": 4.582, "b": 5.554, "c": 5.045}, "sites": [["Mg", "4c", 0, 0.1565, 0.25], ["F", "8d", 0.2297, 0.1151, 0.5822]], "relaxed_in": "r²SCAN", "starting_structure": "a calculated one from the Materials Cloud three-dimensional crystals database, as copied in the data set Massive Atomic Diversity"}, "values": {"host_band_gap_eV": 9.66, "stable_charges": [3, 1, 0, -1], "further_charges_may_be_stable": true, "transition_levels": [{"charges": "+3/+1", "above_valence_band_eV": 2.48, "below_conduction_band_eV": 7.18}, {"charges": "+1/0", "above_valence_band_eV": 3.87, "below_conduction_band_eV": 5.79}, {"charges": "0/-1", "above_valence_band_eV": 5.71, "below_conduction_band_eV": 3.95}]}, "ground_state": {"method": "r²SCAN", "program": "our DFT code", "energy_above_hull_meV_per_atom": 7, "magnetic_order": "none"}, "notes_on_the_results": {"notes": ["VASP then ran HSE06 on five of the defect's structures and on the perfect cell, with the atoms held. Those are the states that were stable in r²SCAN or might become so, and the hybrid hasn't tested any other charge. The valence-band top is the perfect cell's highest level, moved by r²SCAN's step from its k-point to the true top, and the gap of 9.7 eV is HSE06's by our DFT code.", "As the Fermi level rises through the gap, the defect's charge goes from +3 to +1, then 0, then −1. (+3/+1) lies 2.48 eV above the valence-band top and 7.18 eV below the conduction-band bottom. It takes more than one electron at once (negative U), and there the charge +2 lies 0.36 eV higher. (+1/0) lies 3.87 eV above the valence-band top and 5.79 eV below the conduction-band bottom. (0/−1) lies 5.71 eV above the valence-band top and 3.95 eV below the conduction-band bottom.", "Counting from the valence-band top, the study from r²SCAN's energies, in the same gap, has (+3/+1) at 2.40 eV; (+1/0) at 3.64 eV; (0/−1) at 5.74 eV.", "At a charge of −1, it has 4 Mg at 2.26 to 2.60 Å, where F had 3 Mg at 1.96 to 2.02 Å, and lies 0.6 Å off the site. At a charge of 0, with one unpaired electron and 85% of the atoms' spin on one S, it has 3 Mg at 2.29 to 2.34 Å and 1 F at 2.72 Å, where F had 3 Mg at 1.96 to 2.02 Å and 1 F at 2.91 Å. At a charge of +1, it has 1 F at 1.76 Å, where F had 3 Mg at 1.96 to 2.02 Å (of which 3 Mg are now 2.33 to 2.46 Å away), and lies 0.5 Å off the site. At a charge of +3, it has 3 F at 1.60 to 1.88 Å, where F had 3 Mg at 1.96 to 2.02 Å (of which 3 Mg are now 2.63 to 3.42 Å away), and lies 1.1 Å off the site, and 2 Mg atoms have moved 1.2 to 1.3 Å away from the defect's site.", "No charge more positive than +3 was calculated, though it may reach one, so a level may be missing. Only the nearest neighbours are listed, so longer bonds may be left out.", "HSE06 often makes so wide a gap too narrow, by a few tenths of an eV or, in the widest, by over 2 eV, so levels may lie further from one edge or both than is given, and one just inside the true gap may be missed.", "The remaining notes are on the crystal's structure and ground state.", "The crystal lies 7 meV per atom above another structure of this formula, one from the Materials Project in space group P4_2/mnm."]}, "run_times": {"this_property": ["Our DFT code, r²SCAN single point (12 atoms, 72 k-points): 3 s on 4 vCPUs (AMD EPYC 9R05).", "Our DFT code, HSE06 single point with band energies (12 atoms, 54 k-points, bands at 1 k-point): 17 s on 16 vCPUs (AMD EPYC).", "Our DFT code, r²SCAN single point with band energies (12 atoms, 192 k-points, bands at 4 k-points): 9 s on 4 vCPUs (AMD EPYC).", "Our DFT code, r²SCAN DFPT Γ-point phonons, permittivity and Born charges with their ground state (12 atoms, 72 k-points, further k-points of its own for the field's response): 13 s on 16 vCPUs (AMD EPYC).", "pydefect, finite-size charge corrections, 18 runs: 2 to 3 s each on 4 vCPUs (AMD EPYC), summing to 45 s.", "Its runs, timed or not, include those on the perfect crystal, and the semilocal search for the defect's structures."]}}